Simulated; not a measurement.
{"formula": "BaGa4O7", "space_group": "Pmn2_1", "property": "phonon spectrum", "method": {"name": "harmonic phonons by finite displacements in r²SCAN", "program": "The DFT code for the forces and phonopy 4.13 for the interpolation, with our own scripts for the force constants and sums", "known_error": "In our tests of r²SCAN on insulators without moments, the highest optical frequency at Γ, without any longitudinal shift, was typically 1.3% from the measured one (91 crystals) and the entropy at 298 K 1.2% (62), with nine in ten within about 6 and 4%, but one soft polar mode was 30% too low."}, "notes": ["The force constants are from frozen waves at 10 distinct wavevectors, on a superlattice that is at least 14 Å across.", "The LO–TO splitting is from Born charges and ε∞ found by perturbation theory with r²SCAN.", "The optical frequencies at Γ are without the shift of the longitudinal modes.", "The sums over the modes are given whether or not the crystal survives to each temperature, and leave out anharmonicity and thermal expansion.", "An instability between the calculated wavevectors could be missed, as could a weak one to a uniform strain.", "The Debye temperature is that of a Debye spectrum with the same mean frequency, and can lie far from the usual one, which rests on the sound waves.", "The dispersion's lines are in the reciprocal axes of the conventional cell, and run from Γ up to the wave that doubles the primitive cell. A point with * is interpolated, which is least sure for the lowest branches, and can make a real mode imaginary. At ζ = 0 the longitudinal modes have their shift for that direction.", "Wavevectors q are in the reciprocal axes of the conventional cell.", "The remaining notes are on the crystal's structure and ground state.", "The gap in r²SCAN is typically 20 to 30% too narrow, by our tests."], "structure": {"cell": {"a": 13.109, "b": 5.237, "c": 4.985}, "sites": [["Ba", "2a", 0, 0.1772, 0], ["Ga", "4b", 0.1172, 0.6782, 0.4955], ["Ga", "4b", 0.249, 0.1871, 0.4841], ["O", "2a", 0, 0.8244, 0.3799], ["O", "4b", 0.1265, 0.7232, 0.8597], ["O", "4b", 0.1282, 0.3399, 0.4109], ["O", "4b", 0.2319, 0.8505, 0.3551]], "relaxed_in": "r²SCAN", "starting_structure": "a calculated one from the Alexandria database"}, "values": {"has_imaginary_modes": false, "highest_frequency_cm-1": 797, "optical_frequencies_at_gamma_cm-1": [46, 49, 52, 56, 67, 72, 83, 94, 110, 111, 113, 125, 133, 137, 141, 150, 158, 159, 170, 180, 197, 208, 208, 209, 213, 226, 229, 237, 237, 248, 254, 271, 272, 277, 285, 297, 302, 311, 318, 364, 372, 491, 501, 509, 517, 518, 530, 534, 544, 548, 566, 590, 592, 599, 603, 615, 618, 643, 654, 716, 718, 721, 735, 736, 747, 754, 772, 777, 790], "highest_longitudinal_frequency_at_gamma_cm-1": 797, "frequencies_at_zone_boundary_cm-1": {"q = (1/2, 0, 0)": [24, 24, 32, 32, 51, 51, 56, 56, 87, 87, 99, 99, 113, 113, 130, 130, 142, 142, 153, 153, 172, 172, 191, 191, 202, 202, 216, 216, 222, 222, 239, 239, 263, 263, 264, 264, 282, 282, 300, 300, 315, 315, 370, 370, 495, 495, 515, 515, 532, 532, 545, 545, 562, 562, 595, 595, 602, 602, 617, 617, 653, 653, 718, 718, 735, 735, 750, 750, 775, 775, 791, 791], "q = (0, 1/2, 1/2)": [36, 36, 57, 57, 60, 60, 86, 86, 94, 94, 113, 113, 116, 116, 118, 118, 137, 137, 161, 161, 170, 170, 176, 176, 189, 189, 200, 200, 214, 214, 225, 225, 230, 230, 256, 256, 266, 266, 299, 299, 388, 388, 391, 391, 496, 496, 498, 498, 539, 539, 540, 540, 581, 581, 596, 596, 603, 603, 641, 641, 652, 652, 708, 708, 735, 735, 736, 736, 772, 772, 778, 778], "q = (1/2, 1/2, 1/2)": [36, 36, 56, 56, 61, 61, 81, 81, 99, 99, 112, 112, 115, 115, 122, 122, 136, 136, 161, 161, 166, 166, 177, 177, 191, 191, 201, 201, 211, 211, 225, 225, 231, 231, 252, 252, 275, 275, 294, 294, 387, 387, 392, 392, 493, 493, 502, 502, 531, 531, 547, 547, 581, 581, 596, 596, 602, 602, 644, 644, 648, 648, 709, 709, 733, 733, 737, 737, 772, 772, 778, 778], "q = (1/2, 0, 1/2)": [50, 50, 55, 55, 65, 65, 79, 79, 95, 95, 101, 101, 104, 104, 109, 109, 131, 131, 145, 145, 162, 162, 174, 174, 197, 197, 205, 205, 234, 234, 242, 242, 252, 252, 265, 265, 284, 284, 286, 286, 362, 362, 368, 368, 501, 501, 503, 503, 530, 530, 540, 540, 576, 576, 597, 597, 608, 608, 641, 641, 654, 654, 712, 712, 732, 732, 741, 741, 769, 769, 777, 777], "q = (0, 0, 1/2)": [51, 51, 57, 57, 69, 69, 69, 69, 90, 90, 100, 100, 103, 103, 128, 128, 129, 129, 140, 140, 160, 160, 180, 180, 185, 185, 217, 217, 228, 228, 240, 240, 253, 253, 269, 269, 282, 282, 287, 287, 362, 362, 367, 367, 499, 499, 505, 505, 532, 532, 537, 537, 577, 577, 597, 597, 609, 609, 640, 640, 656, 656, 710, 710, 735, 735, 738, 738, 769, 769, 777, 777], "q = (0, 1/2, 0)": [52, 60, 63, 63, 64, 67, 69, 77, 78, 87, 90, 99, 112, 120, 126, 129, 132, 144, 154, 167, 170, 174, 181, 182, 189, 199, 216, 218, 223, 224, 228, 245, 256, 257, 258, 266, 267, 277, 286, 290, 335, 344, 383, 385, 495, 497, 502, 503, 516, 518, 524, 532, 574, 592, 593, 604, 623, 624, 630, 641, 646, 662, 712, 713, 723, 732, 745, 752, 754, 767, 782, 783], "q = (1/2, 1/2, 0)": [57, 57, 61, 61, 66, 66, 74, 74, 82, 82, 102, 102, 106, 106, 122, 122, 150, 150, 154, 154, 177, 177, 182, 182, 191, 191, 215, 215, 222, 222, 244, 244, 249, 249, 265, 265, 280, 280, 281, 281, 340, 340, 384, 384, 496, 496, 503, 503, 514, 514, 529, 529, 582, 582, 600, 600, 625, 625, 641, 641, 644, 644, 715, 715, 729, 729, 748, 748, 759, 759, 783, 783]}, "dispersion_cm-1": {"(ζ, 0, 0)": {"ζ = 0": [0, 0, 0, 46, 49, 52, 56, 67, 83, 94, 98, 111, 111, 113, 125, 133, 138, 141, 150, 158, 159, 174, 180, 197, 208, 209, 213, 213, 226, 229, 237, 239, 249, 254, 271, 272, 281, 285, 297, 302, 311, 318, 369, 372, 491, 501, 509, 517, 530, 534, 544, 548, 557, 566, 592, 599, 600, 603, 615, 618, 651, 654, 716, 721, 735, 736, 747, 754, 772, 777, 790, 791], "ζ = 1/4*": [12, 16, 24, 40, 45, 53, 57, 65, 85, 91, 98, 103, 112, 114, 125, 136, 141, 142, 147, 157, 164, 174, 182, 198, 203, 206, 215, 215, 223, 228, 233, 243, 253, 258, 269, 270, 281, 284, 298, 302, 312, 317, 370, 371, 492, 498, 511, 517, 530, 533, 545, 547, 559, 565, 593, 598, 600, 603, 616, 618, 651, 654, 717, 720, 735, 736, 748, 753, 773, 776, 790, 791], "ζ = 1/2": [24, 24, 32, 32, 51, 51, 56, 56, 87, 87, 99, 99, 113, 113, 130, 130, 142, 142, 153, 153, 172, 172, 191, 191, 202, 202, 216, 216, 222, 222, 239, 239, 263, 263, 264, 264, 282, 282, 300, 300, 315, 315, 370, 370, 495, 495, 515, 515, 532, 532, 545, 545, 562, 562, 595, 595, 602, 602, 617, 617, 653, 653, 718, 718, 735, 735, 750, 750, 775, 775, 791, 791]}, "(0, ζ, 0)": {"ζ = 0": [0, 0, 0, 46, 49, 52, 63, 72, 83, 85, 94, 111, 111, 113, 125, 135, 137, 141, 150, 158, 159, 170, 180, 197, 208, 209, 213, 213, 229, 237, 237, 239, 248, 254, 272, 277, 282, 297, 302, 307, 311, 318, 364, 382, 491, 503, 509, 517, 518, 530, 534, 548, 557, 568, 590, 592, 599, 615, 618, 643, 651, 678, 716, 718, 721, 735, 747, 754, 757, 772, 777, 797], "ζ = 1/4*": [30, 38, 53, 56, 65, 65, 67, 69, 82, 85, 87, 99, 109, 118, 122, 130, 136, 143, 144, 163, 168, 175, 177, 190, 206, 208, 212, 217, 218, 230, 240, 242, 251, 252, 270, 270, 277, 288, 290, 295, 324, 335, 376, 384, 492, 502, 506, 515, 515, 518, 530, 531, 569, 584, 593, 601, 611, 619, 622, 642, 650, 670, 714, 717, 722, 733, 746, 752, 756, 767, 782, 788], "ζ = 1/2": [52, 60, 63, 63, 64, 67, 69, 77, 78, 87, 90, 99, 112, 120, 126, 129, 132, 144, 154, 167, 170, 174, 181, 182, 189, 199, 216, 218, 223, 224, 228, 245, 256, 257, 258, 266, 267, 277, 286, 290, 335, 344, 383, 385, 495, 497, 502, 503, 516, 518, 524, 532, 574, 592, 593, 604, 623, 624, 630, 641, 646, 662, 712, 713, 723, 732, 745, 752, 754, 767, 782, 783]}, "(0, 0, ζ)": {"ζ = 0": [0, 0, 0, 48, 49, 52, 56, 67, 72, 94, 99, 111, 113, 113, 125, 133, 137, 142, 150, 158, 159, 170, 180, 199, 208, 208, 213, 215, 226, 229, 237, 238, 248, 271, 272, 277, 285, 295, 297, 302, 311, 322, 364, 372, 491, 501, 509, 518, 530, 532, 539, 544, 566, 571, 590, 592, 603, 615, 618, 643, 654, 659, 716, 718, 733, 735, 736, 747, 771, 772, 777, 790], "ζ = 1/4*": [38, 40, 49, 56, 59, 64, 70, 74, 76, 81, 93, 103, 107, 113, 126, 128, 129, 131, 147, 149, 160, 160, 173, 190, 202, 203, 211, 220, 228, 236, 236, 240, 252, 266, 267, 271, 276, 280, 296, 299, 336, 345, 368, 373, 493, 500, 507, 521, 525, 530, 537, 541, 571, 576, 591, 603, 604, 615, 623, 644, 656, 658, 711, 715, 734, 735, 736, 744, 770, 774, 778, 778], "ζ = 1/2": [51, 51, 57, 57, 69, 69, 69, 69, 90, 90, 100, 100, 103, 103, 128, 128, 129, 129, 140, 140, 160, 160, 180, 180, 185, 185, 217, 217, 228, 228, 240, 240, 253, 253, 269, 269, 282, 282, 287, 287, 362, 362, 367, 367, 499, 499, 505, 505, 532, 532, 537, 537, 577, 577, 597, 597, 609, 609, 640, 640, 656, 656, 710, 710, 735, 735, 738, 738, 769, 769, 777, 777]}}, "density_of_states": {"bin_width_cm-1": 40, "percent_of_modes": [1, 10, 9, 8, 7, 9, 8, 4, 2, 4, 0, 0, 6, 5, 5, 5, 4, 3, 6, 5]}, "mean_frequency_cm-1": 357, "mean_frequency_by_element_cm-1": {"Ba": 72, "Ga": 252, "O": 458}, "debye_temperature_of_the_mean_frequency_K": 685, "widest_gap_cm-1": 97, "branch_groups": [{"branches": 44, "range_cm-1": [0, 394], "kinetic_energy_percent": {"Ga": 46, "O": 41, "Ba": 14}}, {"branches": 8, "range_cm-1": [491, 548], "kinetic_energy_percent": {"O": 78, "Ga": 22}}, {"branches": 10, "range_cm-1": [557, 678], "kinetic_energy_percent": {"O": 88, "Ga": 12}}, {"branches": 10, "range_cm-1": [708, 797], "kinetic_energy_percent": {"O": 91}}], "zero_point_energy_meV_per_atom": 66.4, "vibrational_free_energy_meV_per_atom": {"50 K": 66, "100 K": 63, "200 K": 51, "298 K": 32, "600 K": -64, "1000 K": -245}, "vibrational_entropy_J_per_K_mol_atoms": {"50 K": 2.6, "100 K": 7.2, "200 K": 15.7, "298 K": 22.5, "600 K": 37.3, "1000 K": 49.4}, "isochoric_heat_capacity_J_per_K_mol_atoms": {"50 K": 4.5, "100 K": 9.3, "200 K": 15.3, "298 K": 18.8, "600 K": 23.0, "1000 K": 24.2}, "isochoric_specific_heat_at_298_K_J_per_g_K": 0.428, "mean_on_site_force_constant_N_per_m": {"Ba": 57, "Ga": 388, "O": 248}, "rms_displacement_along_one_axis_at_298_K_Å": {"Ba": 0.126, "Ga": 0.086, "O": 0.11}, "rms_displacement_along_one_axis_at_0_K_Å": {"Ba": 0.045, "Ga": 0.039, "O": 0.061}, "rms_displacement_by_axis_at_298_K_Å": {"Ba": {"a": 0.127, "b": 0.138, "c": 0.113}, "Ga": {"a": 0.084, "b": 0.09, "c": 0.085}, "O": {"a": 0.1, "b": 0.119, "c": 0.111}}}, "ground_state": {"method": "r²SCAN", "program": "dft", "energy_above_hull_meV_per_atom": 37, "magnetic_order": "none"}, "notes_on_the_results": {"notes": ["The zone's boundary is listed only where a wave doubles the cell. The softest mode there has 45% of its kinetic energy on Ga, 36% on Ba and 19% on O, and moves the atoms mostly along b. Ba moves furthest.", "The remaining notes are on the crystal's structure and ground state.", "The crystal lies 37 meV per atom above another structure of this formula, one built by analogy with a form of BaFe₄O₇, in space group P6_3/m."]}, "run_times": {"this_property": ["r²SCAN single point (24 atoms, 64 k-points): 50 s on 4 vCPUs (AMD EPYC).", "r²SCAN single point, 169 runs: from 13 s (24 atoms, 64 k-points) to 48 s (48 atoms, 32 k-points) on 16 vCPUs, summing to 75 min.", "r²SCAN single point, 74 runs (96 atoms, 16 k-points): 48 s to 3.2 min each on 16 vCPUs (Intel Xeon), summing to 1.9 h.", "r²SCAN DFPT permittivity and Born charges with their ground state (24 atoms, 32 k-points, further k-points of its own for the field's response): 42 s on 16 vCPUs (AMD EPYC).", "phonopy, phonon spectrum and thermal properties from given force constants (24 atoms): 6 s on 4 vCPUs (AMD EPYC).", "phonopy, phonon density of states from given force constants (24 atoms): 2 s on 4 vCPUs (AMD EPYC).", "phonopy, phonon dispersion from given force constants (24 atoms): 3 s on 4 vCPUs (AMD EPYC).", "Together these used 51 vCPU-hours."]}}